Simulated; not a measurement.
{"formula": "Sr(NH3)2Cl2", "space_group": "C2/m", "property": "relaxed structure and formation energy", "method": {"name": "r²SCAN+rVV10", "program": "dft", "known_error": "On molecular and organic crystals with hydrogen in our tests, none with a Hubbard U, it put 14 formation energies 0.1 eV per atom below their measured enthalpies, and made volumes 5% too small, on average. Its competing phases and elements may have used any of our builds. Put on one zero, their energies agreed within 0.13 meV per atom in nine of ten, but about one magnetic run in fifty ended in another state."}, "notes": ["A learned potential took the relaxation's first steps, and DFT finished it. No distortion of lower symmetry was looked for, except any that an order of spins or orbitals brings, so the crystal may be unstable against one.", "The hull is built from a list of measured and predicted phases of these elements, in the same method. Most of those were relaxed by a learned potential and then loosely by DFT, which in a few left the potential's cell as it was.", "The formation energy leaves out zero-point energy, which matters with so much hydrogen, and in our tests those of compounds rich in N–H bonds lay 0.06 to 0.19 eV per atom below their measured enthalpies.", "A label such as H1 counts that element's sites, in the structure's order.", "The gap in r²SCAN+rVV10 is typically 20 to 30% too narrow, by our tests."], "values": {"formation_energy_eV_per_atom": -1.072, "energy_above_hull_meV_per_atom": 0, "cohesive_energy_eV_per_atom": 3.63, "band_gap_eV": 5.41, "gap_is_direct": true, "least_direct_gap_eV": 5.41, "density_g_per_cm3": 1.91, "volume_Å3_per_atom": 15.25, "magnetic_order": "none", "dimensions_of_bonding": 1, "is_polar": false, "nearest_neighbours_Å": {"N–H": 1.02, "H–Cl": 2.44, "Sr–N": 2.64}, "neighbours": {"Sr": "2 N at 2.64 Å and 4 Cl at 2.89 Å [SrN₂Cl₄ octahedron, angles 83 to 97°]", "N": "3 H at 1.02 Å and 1 Sr at 2.64 Å", "H1": "1 N at 1.02 Å, facing 1 Cl at 2.44 Å (N–H···Cl 175°)", "H2": "1 N at 1.02 Å, facing 1 Cl at 2.54 Å (N–H···Cl 160°)", "Cl": "1 H at 2.44 Å (bonded to another atom) and 2 Sr at 2.89 Å (Sr–Cl–Sr 97°)"}, "lowest_mixture_of_other_formulas": [{"formula": "NH3", "space_group": "P2_13", "share_of_atoms": 0.727, "formation_energy_eV_per_atom": -0.365, "structure_is_from": "the Materials Project"}, {"formula": "SrCl2", "space_group": "Pnma", "share_of_atoms": 0.273, "formation_energy_eV_per_atom": -2.932, "structure_is_by_analogy": true}], "energy_above_that_mixture_meV_per_atom": -7}, "structure": {"cell": {"a": 12.945, "b": 4.345, "c": 5.982, "beta": 94.23}, "sites": [["Sr", "2a", 0, 0, 0], ["N", "4i", 0.1386, 0, 0.3475], ["H", "4i", 0.2117, 0, 0.2946], ["H", "8j", 0.1338, 0.1856, 0.4503], ["Cl", "4i", 0.3921, 0, 0.2009]], "relaxed_in": "r²SCAN+rVV10", "before_relaxation": {"source": "a calculated one from the Alexandria database", "space_group": "P-1", "cell": {"a": 4.414, "b": 6.108, "c": 6.981, "alpha": 90.42, "beta": 107.7, "gamma": 90.06}, "sites": [["Sr", "1a", 0, 0, 0], ["N", "2i", 0.1293, 0.6762, 0.2694], ["H", "2i", 0.062, 0.425, 0.7435], ["H", "2i", 0.2035, 0.7287, 0.4167], ["H", "2i", 0.304, 0.573, 0.2537], ["Cl", "2i", 0.3993, 0.7814, 0.7907]]}}, "notes_on_the_results": {"notes": ["The crystal's relaxation began in space group P-1 with 11 atoms in the primitive cell, and ended within 0.03 Å of the higher symmetry of space group C2/m.", "Through its 2 N and 4 Cl, Sr shares edges with 2 Sr.", "The strongest bonds, judged by their lengths, form chains, and the shortest contact between those is H–Cl at 2.44 Å. Between atoms other than H it is N–Cl at 3.46 Å.", "The formation energy is relative to fcc Sr (ferromagnetic in r²SCAN+rVV10, unlike the real metal; the moments lower that metal by about 8 meV per Sr atom), N₂ molecules, H₂ molecules and Cl₂ molecules.", "The SrCl₂ in the mixture lies 9 meV per atom below a measured form, which is in space group Fm-3m (COD 1541509).", "No other structure of this formula was found to lie lower.", "No moments survive from a start with parallel spins.", "The band gap is direct, at Γ."]}, "run_times": {"relaxation_and_ground_state": ["The learned potential PET-MAD, first guess at the structure, which DFT may not use (11 atoms): 12 s on 4 vCPUs (Intel Xeon).", "r²SCAN+rVV10 single point (11 atoms, 60 k-points, spin-polarised): 6 s on 16 vCPUs (AMD EPYC).", "r²SCAN+rVV10 relaxation, 2 runs (11 atoms): 10 s (270 k-points, 2 steps) and 26 s (60 k-points, 11 steps) on 16 vCPUs.", "r²SCAN+rVV10 single point with band energies (11 atoms, 60 k-points, bands at 194 k-points): 8 s on 16 vCPUs (AMD EPYC).", "r²SCAN+rVV10 single point with band energies (11 atoms, 60 k-points, bands at 22 k-points): 7 s on 4 vCPUs (AMD EPYC).", "Together these used 15 vCPU-minutes."]}}